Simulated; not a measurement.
{"formula": "Cs2Er2NpSe6", "space_group": "C2/m", "property": "altermagnetism and spin splitting", "method": {"name": "r²SCAN+rVV10", "program": "our DFT code", "known_error": "Its classing of a given order agreed with a second analysis for all 137 antiferromagnets in our tests, so it is as sure as the calculated order and structure."}, "notes": ["The class leaves out the moments of the 4f electrons that are held in the core, and so holds only while those have no order of their own.", "The values leave out spin–orbit coupling.", "The remaining notes are on the crystal's structure and ground state.", "Er is calculated as trivalent, with its 4f electrons held in the core, so their moment and levels are left out. Its PAW file is pslibrary's, regenerated with an added f projector that was set by agreement with VASP.", "A partly filled 5f shell has several states in r²SCAN, and a calculation can end in one that is up to 0.1 eV per atom above the lowest, with another gap and another ranking of the magnetic orders.", "The moments on neptunium are the spins alone, without the orbital moment, which opposes the spin and is usually as large or larger. The real moments on neptunium, and their order, may be quite different, or they may vanish.", "r²SCAN puts the filled 5f levels of neptunium too high and the empty ones too low, so the real gap may be much wider than r²SCAN's.", "r²SCAN+rVV10 can choose the wrong magnetic order, or give one to a crystal that really has none."], "structure": {"cell": {"a": 7.123, "b": 12.354, "c": 8.814, "beta": 105.87}, "sites": [["Cs", "4g", 0, 0.1678, 0], ["Er", "4h", 0, 0.3332, 0.5], ["Np", "2c", 0, 0, 0.5], ["Se", "4i", 0.2714, 0, 0.3172], ["Se", "8j", 0.2283, 0.1658, 0.683]], "relaxed_in": "r²SCAN+rVV10", "starting_structure": "a calculated one from the Alexandria database"}, "values": {"is_altermagnet_without_4f_moments": false, "largest_spin_moment_within_a_sphere_without_4f_moments_μB": 3.05}, "ground_state": {"method": "r²SCAN+rVV10", "program": "our DFT code", "energy_above_hull_meV_per_atom": 0, "magnetic_order_without_4f_moments": "antiferromagnetic"}, "notes_on_the_results": {"notes": ["In the calculated order, spins are opposed in 2/3 of the Np–Np pairs at 7.13 Å and in none at 8.81 Å. The real crystal's pattern can be another.", "It isn't an altermagnet, since a translation takes one spin's atoms to the other's, which makes the two spins' bands the same at every k-point. None of the orders that were searched is one.", "The remaining notes are on the crystal's structure and ground state.", "The spins lie 7.1 Å or more apart and hardly couple, so they would be paramagnetic at all but the lowest temperatures."]}}